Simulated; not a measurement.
{"formula": "LiHC2O2", "space_group": "P-1", "property": "relaxed structure and formation energy", "method": {"name": "r²SCAN", "program": "dft", "known_error": "On oxides and halides in our tests, it missed measured formation enthalpies by 0.07 eV per atom and volumes by 1% on average. Its competing phases and elements may have used any of our builds. Put on one zero, their energies agreed within 0.13 meV per atom in nine of ten, but about one magnetic run in fifty ended in another state."}, "notes": ["A learned potential took the relaxation's first steps, and DFT finished it. No distortion of lower symmetry was looked for, except any that an order of spins or orbitals brings, so the crystal may be unstable against one.", "The hull is built from a list of measured and predicted phases of these elements, in the same method. Most of those were relaxed by a learned potential and then loosely by DFT, which in a few left the potential's cell as it was.", "An organic compound can lie far above the hull and still keep, since its bonds change only over high barriers.", "A label such as C1 counts that element's sites, in the structure's order.", "The formation energy is relative to bcc Li, H₂ molecules, graphite and O₂ molecules.", "Our list of phases has no other structure of this formula, so none was compared.", "The gap in r²SCAN is typically 20 to 30% too narrow, by our tests."], "values": {"formation_energy_eV_per_atom": -1.114, "energy_above_hull_meV_per_atom": 159, "cohesive_energy_eV_per_atom": 5.25, "band_gap_eV": 3.59, "gap_is_direct": false, "least_direct_gap_eV": 3.73, "density_g_per_cm3": 1.82, "volume_Å3_per_atom": 9.73, "magnetic_order": "none", "dimensions_of_bonding": 3, "is_polar": false, "nearest_neighbours_Å": {"H–C": 1.08, "C–O": 1.26, "Li–O": 1.93}, "neighbours": {"Li": "4 O (1 at 1.93, 1 at 1.96 and 2 at 1.98 Å) [LiO₄, with angles of 90 to 119°]", "H": "1 C at 1.08 Å", "C1": "2 O at 1.26 and 1.27 Å (123° apart) and 1 C at 1.49 Å", "C2": "1 H at 1.08 Å and 2 C at 1.33 and 1.49 Å (C–C–C 123°)", "O1": "1 C at 1.26 Å and 2 Li at 1.93 and 1.96 Å", "O2": "1 C at 1.27 Å and 2 Li at 1.98 Å"}, "shortest_distances_of_other_pairs_Å": {"Li–Li": 2.76}, "lowest_mixture_of_other_formulas": [{"formula": "Li2CO3", "space_group": "C2/c", "share_of_atoms": 0.5, "formation_energy_eV_per_atom": -2.024, "structure_is_from": "the Materials Project"}, {"formula": "H2O", "space_group": "Cmc2_1", "share_of_atoms": 0.25, "formation_energy_eV_per_atom": -1.045, "structure_is_from": "the Materials Project"}, {"formula": "C", "share_of_atoms": 0.25}], "energy_above_that_mixture_meV_per_atom": 159}, "measured": ["Measured at 120 K: a = 3.339 Å, b = 4.930 Å, c = 7.474 Å, α = 76.78°, β = 86.62° and γ = 78.68° (Yeung et al., Chemical Communications, 2014; COD 7115847). The relaxed volume is 0.5% smaller. In the measured cell, the relaxed fractional coordinates put every atom but H within 0.03 Å of its measured place, and every H within 0.14 Å. A measured place of H is often rough, above all where it was found with X-rays, which hardly see H and put it too near the atom that it is bonded to.", "Measured: volume 9.79 Å³/atom (120 K, diffraction)."], "structure": {"cell": {"a": 3.329, "b": 4.932, "c": 7.445, "alpha": 77.04, "beta": 86.69, "gamma": 78.76}, "sites": [["Li", "2i", 0.0504, 0.3222, 0.3779], ["H", "2i", 0.3568, 0.3225, 0.9499], ["C", "2i", 0.3, 0.0619, 0.7527], ["C", "2i", 0.4175, 0.1058, 0.9323], ["O", "2i", 0.0968, 0.2726, 0.6457], ["O", "2i", 0.3971, 0.8182, 0.7165]], "relaxed_in": "r²SCAN", "before_relaxation": {"source": "a measured one from the Crystallography Open Database", "space_group": "P-1", "cell": {"a": 3.339, "b": 4.93, "c": 7.474, "alpha": 76.78, "beta": 86.62, "gamma": 78.68}, "sites": [["Li", "2i", 0.0501, 0.3212, 0.3772], ["H", "2i", 0.367, 0.297, 0.9457], ["C", "2i", 0.2996, 0.0609, 0.7526], ["C", "2i", 0.4194, 0.1064, 0.9323], ["O", "2i", 0.0962, 0.2715, 0.6451], ["O", "2i", 0.3972, 0.8153, 0.7191]]}}, "notes_on_the_results": {"notes": ["Through its 4 O, Li shares an edge with 1 Li, and corners with 2 Li (Li–O–Li 114°). That count leaves out C.", "The relaxed crystal is itself among the listed phases, and the Materials Project or the COD lists a sample in its space group.", "No moments survive from a start with parallel spins.", "The band gap is indirect, from a point near k = (0.07, 0.12, 0.29) to a point near k = (0.52, 0.27, 0.15). The least direct gap lies at the zone-boundary point k = (0.5, 0.5, 0). Here k is in the reciprocal axes of the conventional cell."]}, "run_times": {"relaxation_and_ground_state": ["r²SCAN single point (12 atoms, 96 k-points, spin-polarised): 11 s on 4 vCPUs (AMD EPYC).", "r²SCAN single point (12 atoms, 336 k-points): 10 s on 16 vCPUs (AMD EPYC).", "r²SCAN relaxation (12 atoms, 96 k-points, 8 steps): 7 s on 16 vCPUs (AMD EPYC).", "r²SCAN single point with band energies (12 atoms, 100 k-points, bands at 300 k-points): 7 s on 16 vCPUs (AMD EPYC).", "r²SCAN single point with band energies (12 atoms, 100 k-points, bands at 52 k-points): 10 s on 4 vCPUs (AMD EPYC).", "Together these used 7.8 vCPU-minutes."]}}